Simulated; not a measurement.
{"formula": "Zn2SnO4", "space_group": "P4_122", "property": "vacancy", "of": {"defect": "Zn vacancy", "site": ["Zn", "4a", 0, 0.2249, 0], "charge": 0}, "method": {"name": "r²SCAN supercell, relaxed in a fixed cell", "program": "dft", "known_error": "In 25 pure metals the vacancy's energy was 0.3 eV from the measured one on average and up to 1.1 eV off, and five vacancies other than O's in compounds with a gap were 0.2 to 1.1 eV too low; no alloy or metallic compound was checked, and of magnetic compounds only two oxides, whose O vacancies were 0.3 and 0.9 eV too high."}, "notes": ["Those differ slightly, which adds to the error of any difference between the runs, and can by itself fail a check.", "It is in a supercell of 112 atoms that repeats every 12.2 Å.", "In the compound the chemical potential of Zn is at most its element's, and wherever it is lower, the vacancy costs less by as much.", "Only the neutral defect was calculated, though in a crystal with a gap a charged one may cost less.", "An element's sites are numbered in the order in which the structure lists them.", "The values leave out spin–orbit coupling.", "The remaining notes are on the crystal's structure and ground state.", "The gap of an oxide of Zn, Cd, In or tetravalent Sn in r²SCAN is often half the real one."], "caution": "Some of these results are doubtful; see the notes after them.", "values": {"formation_energy_with_its_atom_put_in_its_element_eV": 6.12, "the_same_with_no_atom_moved_eV": 6.92, "element_as": "hcp Zn (space group P6_3/mmc)", "change_of_net_moment_muB": 2.0}, "structure": {"cell": {"a": 6.133, "c": 8.615}, "sites": [["Zn", "4a", 0, 0.2249, 0], ["Zn", "4c", 0.2538, 0.2538, 0.375], ["Sn", "4b", 0.5, 0.234, 0], ["O", "8d", 0.0102, 0.2554, 0.7561], ["O", "8d", 0.2574, 0.4776, 0.9901]], "relaxed_in": "r²SCAN", "starting_structure": "a calculated one from the Alexandria database"}, "ground_state": {"method": "r²SCAN", "program": "dft", "energy_above_hull_meV_per_atom": 8, "magnetic_order": "none"}, "notes_on_the_results": {"notes": ["Of the sites that DFT relaxed, the cheapest is Zn1.", "Relaxing moves the nearest atoms: 6 O by 0.04 to 0.17 Å outwards. The distances that shorten by 0.4 Å or more, to under 3.6 Å, are 1 O–Zn from 3.68 to 2.04 Å, 1 Zn–Zn from 3.49 to 2.72 Å, 1 Sn–Zn from 5.14 to 3.56 Å, 1 Zn–Zn from 5.12 to 3.49 Å and 2 O–Zn from 4.74 to 3.58 Å. One further Zn atom moves by 1.6 Å.", "The crystal's gap in r²SCAN is 2.01 eV, and the vacancy leaves 2.0 holes in the valence band or near it.", "Many real oxides, nitrides and halides trap a hole on one or two anions beside a cation's vacancy, and a functional without exact exchange tends to spread it. So such a vacancy's empty levels may lie much deeper in the gap, and nothing here shows that it is a shallow acceptor.", "A learned potential (PET-OMat) gave DFT its first guesses. It also pushed the atoms around this vacancy to look for other minima, and the lowest that it reached in that way led DFT to the form that counts. Such a search can miss a still lower one. Eight further starting structures for DFT had a new bond between two of the vacancy's anions. Those gave no clearly lower form. Also relaxed: Zn1 from its first guess, 0.07 eV higher (its largest move is O's 0.19 Å); Zn2 from its first guess, 0.61 eV higher (its largest move is O's 0.18 Å); Zn1 from a starting structure with bonded anions, 0.97 eV higher (its largest move is O's 0.83 Å and its shortest new contact is O–O at 1.50 Å); Zn1 from a starting structure with bonded anions, 1.59 eV higher; Zn1 from a starting structure with bonded anions, 1.65 eV higher; Zn1 from a starting structure with bonded anions, 1.88 eV higher; Zn2 from a starting structure with bonded anions, 2.06 eV higher; Zn2 from a starting structure with bonded anions, 2.31 eV higher; Zn2 from a starting structure with bonded anions, 2.56 eV higher; Zn2 from a starting structure with bonded anions, 2.96 eV higher."]}, "run_times": {"this_property": ["The learned potential PET-OMat, relaxations of a supercell with a vacancy (111 atoms, 2 defect positions): 82 s on 16 vCPUs (AMD EPYC).", "r²SCAN relaxation in a fixed cell, 15 runs (2×2×2 k-mesh): from 57 s (111 atoms, 5 steps) to 2.8 min (111 atoms, 13 steps) on 16 vCPUs (AMD EPYC), summing to 25 min.", "r²SCAN single point, 31 runs (111 atoms, spin-polarised): from 62 s (2×2×2 k-mesh) to 3.3 min (16 k-points) on 16 vCPUs (AMD EPYC), summing to 53 min.", "r²SCAN single point, 2 runs (28 atoms): 19 s (32 k-points) and 27 s (64 k-points) on 4 vCPUs (AMD EPYC).", "r²SCAN single point (111 atoms, 2×2×2 k-mesh, spin-polarised): 7.8 min on 16 vCPUs (AMD EPYC).", "Together these used 23 vCPU-hours.", "Its runs, timed or not, include those on the perfect crystal, but not any shared ones behind its element's energy."]}}